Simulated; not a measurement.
{"formula": "CrNiIr2", "space_group": "P4/mmm", "property": "magnetocrystalline anisotropy and orbital moments", "method": {"name": "r²SCAN with spin–orbit coupling, in the projected form, by second variation, summed by tetrahedra", "program": "dft", "known_error": "On 20 ferromagnetic metals in our tests, given their measured structures and orders, it had the measured easy direction for 16 and the anisotropy constant within a factor of two for 10, but another order can reverse its sign. r²SCAN has no unique form for spins that can tilt. On 60 random magnets with small cells, in the DFT code but with smearing, older PAW data and coarser k-meshes, the spin–orbit part in its multicollinear form, which we trust less, differed from the projected form's by a median of 21%, and had the other sign for 6. In the projected form, second variation came within 10% of self-consistent runs for 56 of the 58 of those that had both."}, "notes": ["The anisotropy is for 0 K, and includes the dipolar energy. We haven't tested the orbital moments against measurements.", "The remaining notes are on the crystal's structure and ground state.", "r²SCAN puts the magnetic metals Cr, Fe and Co too low in energy beside many of their compounds, so one that has been made can seem unstable, most of all where that element is among its competing phases.", "r²SCAN can give a metal moments that are too large, or that the real one lacks, and can choose the wrong order."], "caution": "Some of these results are doubtful; see the notes after them.", "structure": {"cell": {"a": 3.786, "c": 3.613}, "sites": [["Cr", "1a", 0, 0, 0], ["Ni", "1c", 0.5, 0.5, 0], ["Ir", "2e", 0, 0.5, 0.5]], "relaxed_in": "r²SCAN", "starting_structure": "a calculated one from the Alexandria database"}, "values": {"anisotropy_constant_MJ_per_m3": -0.15, "anisotropy_energy_meV_per_magnetic_atom": -0.05, "easy_plane_at_right_angles_to": "c", "direction_is_clear_of_the_k_point_error": false, "spin_magnetisation_T": 0.29, "orbital_moments_μB": {"spins along c": {"Cr": -0.005, "Ni": 0.032, "Ir": 0.096}, "spins along a": {"Cr": 0.041, "Ni": 0.002, "Ir": 0.104}}}, "ground_state": {"method": "r²SCAN", "program": "dft", "energy_above_hull_meV_per_atom": 65, "magnetic_order": "ferrimagnetic"}, "notes_on_the_results": {"notes": ["Spin–orbit coupling is added to the collinear state by second variation. In r²SCAN the spin moments within atomic spheres are Cr 2.44, Ni −0.53, Ir −0.35 μB. The magnetic atoms are taken to be those of Cr.", "The spins come out lying in the plane at right angles to c. Along c they cost 0.050 meV per magnetic atom more, so K = −0.154 MJ/m³, to within about 0.227 from the k-points and how they are summed. K is too near its error, so which direction is easier isn't settled.", "In meV per magnetic atom, the energy along a less that along c is made of +0.088 from spin–orbit coupling in second variation with smearing, −0.147 from removing the smearing and +0.009 from the dipolar fields between the atoms (without a sample's shape). Half the change in each element's spin–orbit energy is Cr +0.383, Ni +0.221, Ir −1.217. That splits what two elements cause together equally between them, and would add up to the first part if second order were exact. Here the shares add up to −0.614, which is far from it, so they are at best a rough guide to which element causes the anisotropy.", "Orbital moments are means over a site's atoms, projected on orthogonalised (Löwdin) atomic orbitals, in second variation, and positive where parallel to the atom's spin.", "The anisotropy field 2|K|/M would be 1.32 T, but no field, magnetic hardness or energy product is given as a value, since K's sign isn't settled.", "The elements' parts add up to far more than the first part, as second order isn't enough, so second variation may be far off a self-consistent result.", "The dipolar part is summed over the spin density of the run without spin–orbit coupling. It leaves out each atom's field on itself, taking an atom to be all the points that lie nearest to it. With touching spheres as the atoms, it would be +0.008 meV per magnetic atom, in place of +0.009.", "In its projected form, r²SCAN sees the spin density only along the direction that is being tested, so a tilt of the spins away from that direction has no exchange field.", "The moments in this calculation differ from the ground state's by up to 0.14 μB, so it may be in another electronic state, with another anisotropy.", "By the DFT code's own check, second variation's spin–orbit part may be off even in sign, through terms of higher order in the coupling or too coarse a k-mesh.", "The finest k-mesh has 18,522 points. The directions' energies are summed on it by tetrahedra, which have no smearing but converge more slowly with the k-mesh. The density, the spin and orbital moments and the elements' shares have a Gaussian smearing of 0.1 eV. The PAW data and the cutoff, of 627 eV, are the defaults of the DFT code."]}, "run_times": {"this_property": ["r²SCAN single point (4 atoms, 686 k-points, spin-polarised): 28 s on 4 vCPUs (Intel Xeon).", "NumPy and SciPy, dipolar sum over the spin density: 2 s on 4 vCPUs (Intel Xeon).", "r²SCAN single point with force-theorem magnetic anisotropy, continued from the converged state, 2 runs (4 atoms, 686 k-points, spin-polarised): 2.6 min (5,488-point k-mesh for the non-self-consistent bands) and 5.5 min (18,522-point k-mesh for the non-self-consistent bands) on 4 vCPUs (Intel Xeon).", "Together these used 35 vCPU-minutes."]}}